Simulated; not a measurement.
{"formula": "AlCr2VS6", "space_group": "R3", "property": "magnetic ordering temperature, exchange couplings and magnons", "method": {"name": "r²SCAN fit to collinear orders' energies, with a classical Monte Carlo", "program": "The DFT code and UppASD 6.0.2", "known_error": "On insulators in our tests, it came within a quarter of the measured ordering temperature for 8 of 17, and was mostly too high."}, "notes": ["The couplings are from the energies of collinear orders, with the relaxed crystal held. 23 runs were made, in cells of up to 20 atoms. The k-meshes have 60 to 125 points.", "The Curie–Weiss temperature is much rougher than an ordering temperature, and can have the wrong sign where couplings compete.", "A coupling's neighbours are the number of such pairs that an atom of its first site has, on average.", "For Cr, Mn, Fe and Ni, r²SCAN's couplings are about 1.2 to 2.2 times too strong (judging by Alaei et al., arXiv:2504.15764). Classical spins order too low, which partly hides that in the temperature.", "An element's sites are numbered as they come in the structure.", "The remaining notes are on the crystal's structure and ground state.", "r²SCAN can choose the wrong magnetic order, or give one to a crystal that really has none."], "caution": "Some of these results are doubtful; see the notes after them.", "values": {"curie_temperature_K": 152, "mean_field_temperature_K": 230, "curie_weiss_temperature_K": 197, "model_keeps_the_order": true, "magnon_bandwidth_meV": 110, "spin_wave_stiffness_meV_Å2": 95, "exchange_stiffness_pJ_per_m": 1.8, "mean_spins_with_what_they_induce_μB": {"Cr1": 3.0, "Cr2": 3.0, "V": 2.0}, "chief_couplings": [{"pair": "Cr2–V", "distance_Å": 3.08, "neighbours": 1, "J_meV": 20.9}, {"pair": "Cr2–V", "distance_Å": 4.21, "neighbours": 3, "J_meV": 11.0}, {"pair": "Cr2–V", "distance_Å": 6.8, "neighbours": 3, "J_meV": 1.1}, {"pair": "Cr1–V", "distance_Å": 3.52, "neighbours": 3, "J_meV": -2.2}, {"pair": "Cr1–V", "distance_Å": 5.08, "neighbours": 1, "J_meV": -2.3}, {"pair": "Cr1–Cr2", "distance_Å": 4.43, "neighbours": 3, "J_meV": 8.5}, {"pair": "Cr1–Cr2", "distance_Å": 4.43, "neighbours": 3, "J_meV": 4.6}, {"pair": "Cr1–Cr1", "distance_Å": 6.06, "neighbours": 6, "J_meV": -0.9}, {"pair": "Cr1–Cr1", "distance_Å": 6.46, "neighbours": 6, "J_meV": -0.5}, {"pair": "Cr2–Cr2", "distance_Å": 6.06, "neighbours": 6, "J_meV": -0.8}, {"pair": "Cr2–Cr2", "distance_Å": 6.46, "neighbours": 6, "J_meV": -0.8}]}, "structure": {"cell": {"a": 6.058, "c": 16.298}, "sites": [["Al", "3a", 0, 0, 0], ["Cr", "3a", 0, 0, 0.1912], ["Cr", "3a", 0, 0, 0.6919], ["V", "3a", 0, 0, 0.5028], ["S", "9b", 0.0008, 0.6916, 0.0952], ["S", "9b", 0.0215, 0.3548, 0.2632]], "relaxed_in": "r²SCAN", "starting_structure": "a calculated one from the Alexandria database"}, "ground_state": {"method": "r²SCAN", "program": "dft", "energy_above_hull_meV_per_atom": 49, "magnetic_order": "ferromagnetic"}, "notes_on_the_results": {"notes": ["They are fitted to E = −Σ J e·e over pairs of unit vectors, so a positive J favours parallel spins. There are 16 couplings, out to 7.4 Å, which take in those of longer bonds. Of the couplings, 5 are too small to tell from none, and taken as none. The fit has no separate term for one bond within that reach, at 6.80 Å, so its coupling is either missing or taken in by others. The fit misses the energies by 0.46 meV per spin, where those energies span 64 meV per spin. With only 7 of the couplings it misses by 1.3, so the others may be standing in for something else, and the results are rough.", "All of one atom's couplings add up to: Cr1 +21.4, Cr2 +86.9, V +48.2 meV.", "In the model this order is stable against every small turn, so no spiral, canting or other order lies lower.", "The magnons are from linear spin-wave theory without anisotropy. Their stiffness is the geometric mean of three principal values that run from 86 to 120 meV Å².", "With the same couplings, quantum spins that all had one S would have mean-field and Curie–Weiss temperatures (S + 1)/S times as large as these classical ones. But the model's moments differ in size, and if the real spins do too, no such factor holds.", "The remaining notes are on the crystal's structure and ground state.", "Without a U, the gap in r²SCAN of a compound with moments on an open d shell can be several times too narrow."]}, "run_times": {"this_property": ["r²SCAN single point, 4 runs (10 atoms, 5×5×5 k-mesh, spin-polarised): 13 to 21 s each on 4 vCPUs (AMD EPYC), summing to 65 s.", "r²SCAN single point, 19 runs (20 atoms, spin-polarised): from 7 s (64 k-points) to 38 s (60 k-points) on 16 vCPUs (AMD EPYC), summing to 5.4 min.", "UppASD, classical Heisenberg Monte Carlo temperature scan with the model's ground state and spin waves (3 spins and 29 couplings per cell, supercells of some thousands of spins): 13 s on 16 vCPUs (Intel Xeon).", "Together these used 94 vCPU-minutes."]}}